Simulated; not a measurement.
{"formula": "C3H9Br2N", "space_group": "P2_1/c", "property": "spin–orbit splittings at the band edges", "method": {"name": "r²SCAN with spin–orbit coupling", "program": "dft", "known_error": "In our tests on 11 semiconductors with no atom heavier than tellurium, r²SCAN's split-off energies were typically 5% under the measured ones (in Carrier and Wei, arXiv:cond-mat/0403409), while its gaps are usually too narrow, and its spin splittings have had only one test against measurement (Sakano et al., arXiv:1205.3005)."}, "notes": ["The bands, and so the gap, were made self-consistent with spin–orbit coupling, with no atom moved.", "The crystal has an inversion, which with time reversal keeps every level twofold, so no band's spins are split.", "The remaining notes are on the crystal's structure and ground state.", "In a crystal of molecules, the gap in r²SCAN+rVV10 was typically 35 to 45% narrower than by G₀W₀ in our tests."], "caution": "The crystal's structure or ground state is in some doubt; see the notes after the results.", "structure": {"cell": {"a": 5.43, "b": 8.609, "c": 14.648, "beta": 105.66}, "sites": [["C", "4e", 0.0016, 0.184, 0.3934], ["C", "4e", 0.0294, 0.5906, 0.2692], ["C", "4e", 0.1462, 0.7405, 0.04], ["H", "4e", -0.016, 0.2639, 0.5292], ["H", "4e", 0.0895, -0.0083, 0.2612], ["H", "4e", 0.0924, 0.1849, 0.2188], ["H", "4e", 0.139, 0.2296, 0.8832], ["H", "4e", 0.1079, 0.0791, 0.4224], ["H", "4e", 0.1673, 0.5604, 0.3356], ["H", "4e", 0.2964, 0.6609, 0.0337], ["H", "4e", 0.2888, 0.734, 0.2314], ["H", "4e", 0.2891, 0.5522, 0.19], ["N", "4e", 0.1704, 0.6424, 0.2009], ["Br", "4e", 0.3161, 0.5608, 0.5834], ["Br", "4e", 0.4597, 0.1454, 0.6315]], "relaxed_in": "r²SCAN+rVV10", "starting_structure": "a measured one from the Crystallography Open Database"}, "values": {"r²SCAN_gap_without_the_coupling_eV": 4.82, "r²SCAN_gap_with_the_coupling_eV": 4.73, "valence_top_at": "Γ", "conduction_bottom_at": "Γ", "valence_spin_splitting_meV": 0, "valence_spin_splitting_coefficient_α_eV_Å": 0, "conduction_spin_splitting_meV": 0, "conduction_spin_splitting_coefficient_α_eV_Å": 0}, "ground_state": {"method": "r²SCAN+rVV10", "program": "dft", "energy_above_hull_meV_per_atom": 92, "magnetic_order": "none"}, "notes_on_the_results": {"notes": ["Without the coupling, neither edge is a threefold level that lies clear of the other bands, so no split-off energy is given.", "The remaining notes are on the crystal's structure and ground state.", "The crystal's relaxation moved far from the starting structure.", "Its volume ends 7% smaller and its cell's b ends 10% shorter than in the measured structure from which it began. The calculation leaves out thermal and zero-point expansion."]}, "run_times": {"this_property": ["r²SCAN single point, 2 runs (60 atoms): 5 s (16 k-points) and 15 s (60 k-points) on 16 vCPUs.", "r²SCAN single point with band energies, 2 runs (60 atoms, 16 k-points): 10 s (bands at 26 k-points) and 24 s (bands at 66 k-points) on 16 vCPUs (Intel Xeon).", "r²SCAN+SOC single point with band energies (60 atoms, 16 k-points, with a search for the band edges over many further k-points): 18 s on 16 vCPUs (Intel Xeon).", "Together these used 19 vCPU-minutes."]}}